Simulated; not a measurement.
{"formula": "Ga3O3(PO4)", "space_group": "R3m", "property": "a calculation that gave no result", "of": {"calculation": "a search for hops corrected by DFT", "settings": {"ion": "Ga", "by": "interstitial", "directions": 1}}, "method": {"name": "a search for hops corrected by DFT, for the crystal as relaxed in r²SCAN", "program": "UPET 0.3.1, and the DFT code"}, "notes": ["The remaining notes are on the crystal's structure and ground state.", "The gap in r²SCAN is typically 20 to 30% too narrow, by our tests."], "structure": {"cell": {"a": 7.904, "c": 6.739}, "sites": [["Ga", "9b", 0.1299, 0.8701, 0], ["P", "3a", 0, 0, 0.5894], ["O", "3a", 0, 0, 0.8238], ["O", "9b", 0.207, 0.793, 0.772], ["O", "9b", 0.2265, 0.7735, 0.1965]], "relaxed_in": "r²SCAN", "starting_structure": "a measured one from the Crystallography Open Database"}, "ground_state": {"method": "r²SCAN", "program": "dft", "energy_above_hull_meV_per_atom": 0, "magnetic_order": "none"}, "notes_on_the_results": {"notes": ["No barrier is given for interstitial Ga, since DFT didn't settle the interstitial in 10 steps from the learned potential's structure. The search ran in the learned potential PET-MAD, in a supercell of 88 atoms that repeats every 10.2 Å, with the crystal's lattice held. The interstitial is made by adding Ga³⁺, against a uniform background charge. A real interstitial may take a lower charge than that. As the potential relaxes it in this supercell, without DFT, the interstitial can rest in several forms. Form A is a pair of Ga atoms 2.79 Å apart that share one Ga site. Form B, which is 0.35 eV higher, is at (0.35, 0.17, 0.74), with 7 O at 2.31 to 2.61 Å, 2 P at 2.76 to 2.88 Å and 5 Ga at 2.73 to 2.86 Å. Form C, which is 0.74 eV higher, is at (0.00, 0.00, 0.26), with 5 O at 1.88 to 1.96 Å, 1 P at 2.41 Å and 5 Ga at 2.66 to 2.86 Å. In r²SCAN, form A is the lowest, and form B is 0.68 eV higher. As DFT relaxed form B, an atom moved 0.9 Å, so its energy may be another form's. Energies are counted from the interstitial's lowest form, and the potential's values, in the same supercell, are in brackets. Those values, all of the potential's other figures below and the lengths of the hops come from structures that the potential relaxed and DFT didn't. The interstitial's hop calculated in r²SCAN is one from form A to form A, in which 3 atoms move together, by 1.76, 1.31 and 1.20 Å, with its saddle at 0.57 eV (0.56). DFT's steps broke off before they had settled the form that is 0.68 eV higher, so that energy is only the last step's, and is no result. The potential's own energies, on structures that it relaxed and DFT didn't, give 0.56 eV in this supercell. Taken as they stand, DFT's give a path along ⟨1 −1 2⟩ at 0.57 eV. That figure comes from a run that broke down, so it is no result. In the supercell the potential has 0.56 eV for the saddle that limits its own easiest path, and on the same structures, with no atom moved, a second potential, PET-OMat, has 0.19 eV."]}, "run_times": {"this_calculation": ["The learned potential PET-MAD, relaxations and nudged elastic bands for an interstitial's hops, then single points of the smaller cell in PET-OMat (89 atoms, at least 8 paths, minima and saddles relaxed again with 265 atoms): 86 min on 16 vCPUs (AMD EPYC).", "The learned potential PET-MAD, finite-difference Hessian to precondition DFT's steps, 3 runs (89 atoms): 2.0 to 2.1 min each on 4 vCPUs (AMD EPYC), summing to 6.0 min.", "r²SCAN single point, 15 runs (89 atoms, 1 k-point, charged cell): 19 to 33 s each on 4 vCPUs (AMD EPYC), summing to 5.9 min.", "Together these used 24 vCPU-hours."]}}